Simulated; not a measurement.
{"formula": "LiPuH2Cl8", "space_group": "P-1", "property": "relaxed structure and formation energy", "method": {"name": "r²SCAN+rVV10", "program": "dft", "known_error": "On molecular and organic crystals with hydrogen in our tests, none with a Hubbard U, it put 14 formation energies 0.1 eV per atom below their measured enthalpies, and made volumes 5% too small, on average."}, "notes": ["A learned potential took the relaxation's first steps, and DFT finished it. No distortion of lower symmetry was looked for, except any that an order of spins or orbitals brings, so the crystal may be unstable against one.", "The values with spin–orbit coupling rest on a further run, with no atom moved and the spins started along c. All the others leave it out. With Pa to Cm we haven't tested the coupling's effect on the formation energy against measurement, and it can differ much between functionals and between programs.", "The hull is built from a list of measured and predicted phases of these elements, in the same method. Most of those were relaxed by a learned potential and then loosely by DFT, which in a few left the potential's cell as it was.", "In our tests the cohesive energies of Th to Cm missed by up to 1 eV per atom.", "The density takes Pu's mass number as 244.", "A label such as Cl1 counts that element's sites, in the structure's order.", "Through its 6 Cl, Li shares edges with 2 Pu. Through its 6 Cl, Pu shares edges with 2 Li.", "Our list of phases has no other structure of this formula, so none was compared.", "A partly filled 5f shell has several states in r²SCAN, and a calculation can end in one that is up to 0.1 eV per atom above the lowest, with another gap and another ranking of the magnetic orders.", "The moments on plutonium are the spins alone, without the orbital moment, which opposes the spin and is usually as large or larger. The real moments on plutonium, and their order, may be quite different, or they may vanish.", "Plutonium has no stable isotope, so this crystal is radioactive.", "Its gap is called direct or indirect in the zone of the magnetic cell, which is twice as large as the crystal's primitive cell and folds its bands. r²SCAN puts the filled 5f levels of plutonium too high and the empty ones too low, so the real gap may be much wider than r²SCAN's, as it was by 1.5 to 2 eV in our tests of three dioxides.", "r²SCAN+rVV10 can choose the wrong magnetic order, or give one to a crystal that really has none."], "structure": {"cell": {"a": 5.995, "b": 6.3, "c": 7.36, "alpha": 90.09, "beta": 89.85, "gamma": 90.28}, "sites": [["Li", "1a", 0, 0, 0], ["Pu", "1b", 0, 0, 0.5], ["H", "2i", 0.2731, 0.6491, 0.8265], ["Cl", "2i", 0.2312, 0.1688, 0.747], ["Cl", "2i", 0.2331, 0.1644, 0.252], ["Cl", "2i", 0.2514, 0.6845, 0.505], ["Cl", "2i", 0.2621, 0.6763, 1.0011]], "relaxed_in": "r²SCAN+rVV10", "before_relaxation": {"source": "a calculated one from the Alexandria database", "space_group": "P-1", "cell": {"a": 6.627, "b": 6.942, "c": 7.554, "alpha": 89.94, "beta": 89.75, "gamma": 87.64}, "sites": [["Li", "1a", 0, 0, 0], ["Pu", "1b", 0, 0, 0.5], ["H", "2i", 0.2618, 0.6824, 0.8172], ["Cl", "2i", 0.1964, 0.1597, 0.7418], ["Cl", "2i", 0.2112, 0.141, 0.2561], ["Cl", "2i", 0.2402, 0.7096, 0.5172], ["Cl", "2i", 0.2548, 0.694, 0.9898]]}}, "values": {"formation_energy_eV_per_atom": -1.442, "energy_above_hull_meV_per_atom": 36, "cohesive_energy_eV_per_atom": 3.15, "band_gap_eV": 1.16, "gap_is_direct": true, "least_direct_gap_eV": 1.16, "density_g_per_cm3": 3.21, "volume_Å3_per_atom": 23.17, "magnetic_order": "antiferromagnetic", "kind_of_order_is_decided_in_this_method": true, "net_moment_μB_per_formula_unit": 0.0, "formation_energy_with_spin_orbit_eV_per_atom": -1.467, "band_gap_with_spin_orbit_eV": 1.2, "dimensions_of_bonding": 1, "is_polar": false, "nearest_neighbours_Å": {"H–Cl": 1.3, "Pu–Cl": 2.5, "Li–Cl": 2.54}, "neighbours": {"Li": "6 Cl (2 at 2.54, 2 at 2.55 and 2 at 2.58 Å) [LiCl₆ octahedron, angles 86 to 94°]", "Pu": "6 Cl (2 at 2.50 and 4 at 2.52 Å) [PuCl₆ octahedron]", "H": "1 Cl at 1.30 Å, facing 1 Cl at 2.38 Å (Cl–H···Cl 166°)", "Cl1 and Cl2": "1 Pu at 2.52 Å and 1 Li at 2.54 to 2.55 Å", "Cl3": "1 H at 2.38 Å (bonded to another atom) and 1 Pu at 2.50 Å", "Cl4": "1 H at 1.30 Å and 1 Li at 2.58 Å"}, "shortest_distances_of_other_pairs_Å": {"Li–Pu": 3.68}, "lowest_mixture_of_other_formulas": [{"formula": "PuCl4", "space_group": "C2/c", "share_of_atoms": 0.417, "formation_energy_eV_per_atom": -2.151, "structure_is_by_analogy": true}, {"formula": "HCl", "space_group": "Cmc2_1", "share_of_atoms": 0.333, "formation_energy_eV_per_atom": -0.632, "structure_is_from": "the Materials Project"}, {"formula": "LiCl", "space_group": "Fm-3m", "share_of_atoms": 0.167, "formation_energy_eV_per_atom": -2.126, "structure_is_from": "the Materials Project"}, {"formula": "Cl2", "space_group": "Cmce", "share_of_atoms": 0.083, "formation_energy_eV_per_atom": -0.207, "structure_is_from": "the Materials Project"}], "energy_above_that_mixture_meV_per_atom": 36}, "notes_on_the_results": {"notes": ["The strongest bonds, judged by their lengths, form chains, and the shortest contact between those is H–Cl at 3.09 Å. Between atoms other than H it is Cl–Cl at 3.62 Å.", "The formation energy is relative to bcc Li, distorted δ-Pu (not its usual form, antiferromagnetic in r²SCAN+rVV10, unlike the real metal), H₂ molecules and Cl₂ molecules."]}, "run_times": {"relaxation_and_ground_state": ["The learned potential PET-OMat, first guess at the structure, which DFT may not use (12 atoms): 12 s on 4 vCPUs (Intel Xeon).", "r²SCAN+rVV10 single point, 15 runs (spin-polarised): from 24 s (12 atoms, 54 k-points, light settings) to 4.7 min (24 atoms, 72 k-points) on 16 vCPUs, summing to 18 min.", "r²SCAN+rVV10 single point, 5 runs (12 atoms, 24 k-points, spin-polarised, light settings): 32 s to 2.6 min each on 4 vCPUs (AMD EPYC), summing to 6.4 min.", "r²SCAN+rVV10 relaxation, 5 runs (spin-polarised): from 81 s (12 atoms, 36 k-points, 2 steps) to 6.0 min (12 atoms, 36 k-points, 15 steps) on 16 vCPUs (AMD EPYC), summing to 17 min.", "r²SCAN+rVV10 relaxation, 2 runs (24 atoms, spin-polarised, 2 steps): 3.3 min (20 k-points) and 4.9 min (72 k-points) on 32 vCPUs (AMD EPYC).", "r²SCAN+rVV10 single point with band energies, 3 runs (24 atoms, spin-polarised): from 2.4 min (12 k-points, bands at 11 k-points) to 5.0 min (72 k-points, bands at 85 k-points) on 16 vCPUs (AMD EPYC), summing to 12 min.", "r²SCAN+rVV10+SOC single point with band energies (24 atoms, 12 k-points, bands at 11 k-points): 8.8 min on 16 vCPUs (AMD EPYC).", "Together these used 20 vCPU-hours."]}}